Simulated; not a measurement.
{"formula": "Ra3CoNb2O9", "space_group": "P-3m1", "property": "effective masses", "method": {"name": "r²SCAN+U without spin–orbit coupling or phonons, as the bare bands' conductivity masses, averaged over each edge's carriers at 300 K", "program": "The DFT code and BoltzTraP2 26.3.1"}, "notes": ["A carrier's mass is the harmonic mean over directions.", "The distance to the next band is the least at one k-point, among the states within 0.1 eV of the edge.", "The masses are averaged over magnetic domains.", "The moments are held in their order, which a real crystal may have lost at 300 K. Another order, even of nearly the same energy, can halve or double a heavy mass.", "These masses can depend strongly on the U, and with the same U two codes differed by a quarter in one of our tests. Real carriers in such a crystal may hop as small polarons, which are left out.", "The remaining notes are on the crystal's structure and ground state.", "Nearly all the compounds of Ra from which the hull is built are copies of like elements' compounds, so a missing competing phase is likelier than usual.", "In our tests on oxides, the gap in r²SCAN with a U missed measured ones by 0.5 eV on average, and was about as often too wide as too narrow.", "r²SCAN+U can choose the wrong magnetic order, or give one to a crystal that really has none."], "caution": "Some of these results are doubtful; see the notes after them.", "structure": {"cell": {"a": 5.866, "c": 7.201}, "sites": [["Ra", "1a", 0, 0, 0], ["Ra", "2d", "1/3", "2/3", 0.335], ["Co", "1b", 0, 0, 0.5], ["Nb", "2d", "1/3", "2/3", 0.8236], ["O", "3e", 0.5, 0, 0], ["O", "6i", 0.1738, 0.8262, 0.6774]], "relaxed_in": "r²SCAN+U (U = 2.3 eV on Co)", "starting_structure": "a guess, made by putting other elements into another crystal's structure, with its cell estimated from like compounds, by learned potentials and a fit to DFT's volumes"}, "values": {"electron_mass_mₑ": 1.2, "electron_masses_by_direction_mₑ": {"in the ab plane": 1.3, "along c": 1.1}, "electron_density_of_states_mass_mₑ": 1.1, "effective_density_of_conduction_states_at_300_K_per_cm3": 3.1e+19, "distance_to_the_next_conduction_band_of_its_spin_eV": 0.31, "hole_mass_mₑ": 11, "hole_masses_by_direction_mₑ": {"in the ab plane": 9.2, "along c": 16}, "hole_density_of_states_mass_mₑ": 8.3, "effective_density_of_valence_states_at_300_K_per_cm3": 6e+20, "distance_to_the_next_valence_band_of_its_spin_eV": 0.01}, "ground_state": {"method": "r²SCAN+U", "program": "dft", "energy_above_hull_meV_per_atom": 0, "magnetic_order": "antiferromagnetic"}, "notes_on_the_results": {"notes": ["The magnetic cell is twice as large as the crystal's primitive cell. That folds the bands, so the next band can be the same one, brought from another wavevector.", "The remaining notes are on the crystal's structure and ground state.", "The crystal's relaxation began in space group C2/m with 15 atoms in the primitive cell, and ended within 0.03 Å of the higher symmetry of space group P-3m1."], "on_the_method": {"known_error": "We have no test on magnets or on bands as narrow as its holes', whose masses depend strongly on the functional and the U, and whose real carriers often hop as small polarons."}}, "run_times": {"this_property": ["r²SCAN+U single point with band energies, 5 runs (30 atoms, 128 k-points, spin-polarised): from 78 s (bands at 62 k-points) to 8.5 min (bands at 320 k-points) on 16 vCPUs, summing to 30 min.", "BoltzTraP2, band interpolation and Boltzmann transport (30 atoms, 22 bands, 594 irreducible k-points): 11 s on 4 vCPUs (AMD EPYC).", "Together these used 8.1 vCPU-hours."]}}